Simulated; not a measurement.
{"formula": "La2Ir4CuSn3", "space_group": "P-4m2", "property": "orbital make-up of the electronic states", "method": {"name": "r²SCAN, with Löwdin's projections of the states", "program": "our DFT code", "known_error": "In our tests on 61 crystals, our DFT code and VASP agreed within 0.05 eV on a centre and 1 point on a share nine times in ten, but another choice of orbitals often changes a share by 10 to 60% of itself, and typically moves a centre by 0.1 eV, or by 0.3 for an early metal's d and 0.7 for a metal's p."}, "notes": ["Our DFT code projects the states on free atoms' orbitals, made orthogonal by Löwdin's method, and our own script averages over energy, so counts and shares are approximate.", "A shell's centre is the mean energy of the middle 80% of its filled states, over all its element's atoms, and its marks are the means around their 10% and 90% points. Its count includes its share of the bonds, so a formally empty shell has one too.", "Energies are from the Fermi level, and states are counted down to −12 eV, or −17 for La 5d, Sn 5s and Sn 5p. A shell may have gaps between its marks, so its centre is a mean and needn't be a level. Weight in a distant band can pull a mark far out, and the centre too.", "Densities of states are of both spins, and are converged to about 5%, except beside narrow peaks and in dips. Those at the Fermi level are averaged over about 0.1 eV, so beside a steep edge they take in its tail.", "The rest of the states lies in shells that aren't named, such as most elements' outer s, or in no orbital, as between the atoms. Most metals' empty p shells aren't projected on, so their neighbours' counts and shares take in part of that weight.", "The d shell of La is wide enough to take in part of the neighbours' states, so its weight in the filled states and at the Fermi level can be too high.", "The f shell of La is empty in the free atom, so its count is mixed in from other states, and its weight in the filled states and at the Fermi level depends much on the projection.", "These states are calculated without spin–orbit coupling, which would split Ir 5d and Sn 5p."], "values": {"filled_shells": {"La 5d": {"electrons_per_atom": 2.0, "centre_eV": -2.68, "lower_mark_eV": -6.8, "upper_mark_eV": -0.5}, "La 4f": {"electrons_per_atom": 0.2, "centre_eV": -1.81, "lower_mark_eV": -4.2, "upper_mark_eV": -0.3}, "Ir 5d": {"electrons_per_atom": 8.2, "centre_eV": -2.52, "lower_mark_eV": -4.4, "upper_mark_eV": -1.1}, "Cu 3d": {"electrons_per_atom": 9.7, "centre_eV": -2.65, "lower_mark_eV": -3.7, "upper_mark_eV": -1.3}, "Sn 5s": {"electrons_per_atom": 1.3, "centre_eV": -8.22, "lower_mark_eV": -9.4, "upper_mark_eV": -3.3}, "Sn 5p": {"electrons_per_atom": 2.7, "centre_eV": -3.57, "lower_mark_eV": -5.5, "upper_mark_eV": -0.9}}, "states_at_the_fermi_level_per_eV_per_atom": 0.51, "mean_states_per_eV_per_atom_in_ranges_from_the_fermi_level": {"−1.5 to 0 eV": 0.79, "−0.3 to 0 eV": 0.46, "0 to 0.3 eV": 0.57, "0 to 1.5 eV": 0.58}, "shares_at_the_fermi_level_percent": {"Ir 5d": 36, "La 5d": 21, "Sn 5p": 21, "Sn 5s": 4, "La 4f": 4, "Cu 3d": 3, "the rest": 11}, "states_at_the_fermi_level_per_eV_per_atom_of_its_element": {"La 5d": 0.55, "La 4f": 0.094, "Ir 5d": 0.46, "Cu 3d": 0.16, "Sn 5s": 0.068, "Sn 5p": 0.35}}, "structure": {"cell": {"a": 4.352, "c": 11.082}, "sites": [["La", "2g", 0, 0.5, 0.2587], ["Ir", "1a", 0, 0, 0], ["Ir", "1b", 0.5, 0.5, 0], ["Ir", "2g", 0, 0.5, 0.6335], ["Cu", "1c", 0.5, 0.5, 0.5], ["Sn", "1d", 0, 0, 0.5], ["Sn", "2g", 0, 0.5, 0.8692]], "relaxed_in": "r²SCAN", "starting_structure": "a calculated one from the Alexandria database"}, "ground_state": {"method": "r²SCAN", "program": "our DFT code", "energy_above_hull_meV_per_atom": 61, "magnetic_order": "none"}, "notes_on_the_results": {"notes": ["Within 1.5 eV of the Fermi level the density of states, per eV and atom and averaged over about 0.1 eV, is highest (1.67) at the lower end of that range. Within 1.5 eV of the Fermi level it is lowest (0.41) at +0.55 eV."]}, "run_times": {"this_property": ["Our DFT code, r²SCAN single point with density of states (10 atoms, 256 k-points, 1,350-point k-mesh for the density of states): 52 s on 16 vCPUs (Intel Xeon)."]}}